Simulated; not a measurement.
{"formula": "Ba6As3P", "space_group": "P2_1/c", "property": "Bader charges", "method": {"name": "r²SCAN+rVV10, with Bader's analysis of the density", "program": "our DFT code", "known_error": "In our tests on over 100 crystals, our DFT code's and VASP's mean charges of an element differed by 0.01 e in the median, and by about 0.3 e at most, in perchlorates, where our DFT code's match a calculation with all the electrons."}, "notes": ["A Bader charge is not an oxidation state: in a salt it's usually smaller, and in an alloy it also counts how the atoms share the space.", "Our own script averages the atoms' charges, and gives any maximum of the density on a bond between two like atoms of a non-metal or metalloid to those atoms."], "caution": "The crystal's structure or ground state is in some doubt; see the notes after the results.", "values": {"mean_charges_e": {"Ba": 1.27, "As": -1.9, "P": -1.92}, "mean_basin_volumes_Å3": {"Ba": 33.4, "As": 51.8, "P": 43.9}}, "structure": {"cell": {"a": 8.101, "b": 8.629, "c": 13.994, "beta": 125.21}, "sites": [["Ba", "4e", 0.1012, 0.0836, 0.2528], ["Ba", "4e", 0.2619, 0.6833, 0.0746], ["Ba", "4e", 0.3931, 0.1871, 0.074], ["As", "2a", 0, 0, 0], ["As", "4e", 0.2775, 0.077, 0.7508], ["P", "2d", 0.5, 0, 0.5]], "relaxed_in": "r²SCAN+rVV10", "starting_structure": "a calculated one from the Alexandria database"}, "ground_state": {"method": "r²SCAN+rVV10", "program": "our DFT code", "energy_above_hull_meV_per_atom": 61, "magnetic_order": "none"}, "notes_on_the_results": {"notes": ["The remaining notes are on the crystal's structure and ground state.", "At its size, the gap in r²SCAN+rVV10 is typically 20 to 40% too narrow, by our tests, and can be under half the real one."]}, "run_times": {"this_property": ["Our DFT code, r²SCAN+rVV10 single point with Bader charges (20 atoms, 60 k-points): 27 s on 16 vCPUs (AMD EPYC)."]}}